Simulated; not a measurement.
{"formula": "SrSnO3", "space_group": "P4/mbm", "property": "phonon spectrum", "method": {"name": "harmonic phonons by finite displacements in r²SCAN", "program": "Our DFT code for the forces and phonopy 4.13 for the interpolation, with our own scripts for the force constants and sums", "known_error": "In our tests of r²SCAN, 11 of 136 crystals with a measured structure had an imaginary mode, and in 7 crystals whose lowest mode was at 20i to 73i cm⁻¹, VASP's lay within 9 cm⁻¹ of it."}, "notes": ["The force constants are from frozen waves at 10 distinct wavevectors, on a superlattice that is at least 16 Å across.", "The LO–TO splitting is from Born charges and ε∞ found by perturbation theory in our DFT code with r²SCAN.", "The zone's boundary is listed only where a wave doubles the cell.", "The dispersion's lines are in the reciprocal axes of the conventional cell, and run from Γ up to the wave that doubles the primitive cell. A point with * is interpolated, which is least sure for the lowest branches, and can make a real mode imaginary. At ζ = 0 the longitudinal modes have their shift for that direction.", "A negative frequency is an imaginary one.", "The values leave out spin–orbit coupling.", "The remaining notes are on the crystal's structure and ground state.", "The gap of an oxide of Zn, Cd, In or tetravalent Sn in r²SCAN is often half the real one."], "caution": "Some of these results are doubtful; see the notes after them.", "values": {"has_imaginary_modes": true, "most_imaginary_frequency_cm-1": -106, "most_imaginary_at": "Z", "highest_frequency_cm-1": 776, "optical_frequencies_at_gamma_cm-1": [68, 68, 96, 125, 125, 155, 161, 187, 187, 225, 228, 228, 254, 266, 291, 291, 293, 293, 333, 333, 428, 528, 648, 650, 659, 659, 752], "frequencies_at_zone_boundary_cm-1": {"Z": [-106, -106, 82, 82, 125, 125, 142, 144, 144, 150, 215, 230, 235, 235, 251, 251, 276, 290, 309, 309, 367, 367, 398, 440, 517, 523, 661, 661, 721, 776], "A": [31, 31, 68, 68, 112, 112, 122, 122, 158, 158, 237, 237, 246, 246, 252, 252, 290, 290, 346, 346, 375, 375, 408, 408, 524, 524, 654, 654, 757, 757], "X": [75, 75, 95, 95, 114, 114, 148, 148, 151, 151, 169, 169, 251, 251, 268, 268, 282, 282, 286, 286, 296, 296, 425, 425, 606, 606, 649, 649, 751, 751], "R": [77, 77, 86, 86, 106, 106, 140, 140, 158, 158, 191, 191, 228, 228, 273, 273, 277, 277, 340, 340, 363, 363, 410, 410, 564, 564, 606, 606, 768, 768], "M": [88, 88, 114, 114, 114, 114, 131, 131, 160, 160, 204, 204, 238, 238, 273, 273, 279, 279, 286, 286, 290, 290, 436, 436, 649, 649, 653, 653, 717, 717]}, "dispersion_cm-1": {"(ζ, 0, 0)": {"ζ = 0": [0, 0, 0, 68, 84, 96, 125, 154, 155, 161, 187, 188, 225, 228, 250, 254, 266, 291, 291, 293, 333, 333, 413, 428, 528, 648, 650, 659, 749, 752], "ζ = 1/4*": [51, 54, 79, 84, 94, 101, 138, 141, 152, 155, 184, 185, 236, 239, 259, 260, 269, 287, 288, 289, 319, 320, 418, 428, 555, 646, 649, 650, 750, 752], "ζ = 1/2": [75, 75, 95, 95, 114, 114, 148, 148, 151, 151, 169, 169, 251, 251, 268, 268, 282, 282, 286, 286, 296, 296, 425, 425, 606, 606, 649, 649, 751, 751]}, "(ζ, ζ, 0)": {"ζ = 0": [0, 0, 0, 68, 84, 96, 125, 154, 155, 161, 187, 188, 225, 228, 250, 254, 266, 291, 291, 293, 333, 333, 413, 428, 528, 648, 650, 659, 749, 752], "ζ = 1/4": [64, 74, 85, 92, 106, 122, 130, 148, 148, 164, 169, 199, 230, 253, 262, 271, 271, 282, 282, 287, 295, 320, 423, 431, 581, 649, 650, 656, 735, 747], "ζ = 1/2": [88, 88, 114, 114, 114, 114, 131, 131, 160, 160, 204, 204, 238, 238, 273, 273, 279, 279, 286, 286, 290, 290, 436, 436, 649, 649, 653, 653, 717, 717]}, "(0, 0, ζ)": {"ζ = 0": [0, 0, 0, 68, 68, 96, 125, 125, 161, 171, 187, 187, 225, 228, 228, 254, 291, 291, 293, 293, 333, 333, 422, 428, 528, 648, 659, 659, 749, 752], "ζ = 1/4*": [60, 60, 86, 86, 98, 98, 121, 122, 153, 153, 195, 218, 225, 228, 228, 262, 262, 271, 307, 307, 354, 354, 415, 431, 526, 580, 658, 658, 734, 770], "ζ = 1/2": [-106, -106, 82, 82, 125, 125, 142, 144, 144, 150, 215, 230, 235, 235, 251, 251, 276, 290, 309, 309, 367, 367, 398, 440, 517, 523, 661, 661, 721, 776]}}, "density_of_states": {"bin_width_cm-1": 40, "percent_of_modes": [0, 7, 11, 11, 7, 9, 10, 10, 6, 2, 6, 0, 0, 2, 3, 4, 4, 0, 4, 2], "percent_imaginary": 0.8}, "mean_frequency_cm-1": null, "zero_point_energy_meV_per_atom": null, "vibrational_entropy_J_per_K_mol_atoms": null, "isochoric_heat_capacity_J_per_K_mol_atoms": null}, "structure": {"cell": {"a": 5.68, "c": 4.116}, "sites": [["Sr", "2c", 0, 0.5, 0.5], ["Sn", "2a", 0, 0, 0], ["O", "2b", 0, 0, 0.5], ["O", "4g", 0.2006, 0.7006, 0]], "relaxed_in": "r²SCAN", "starting_structure": "a calculated one from the Alexandria database"}, "ground_state": {"method": "r²SCAN", "program": "our DFT code", "energy_above_hull_meV_per_atom": 13, "magnetic_order": "none"}, "notes_on_the_results": {"notes": ["There are imaginary modes at 2 of the 10 wavevectors that were calculated. The lowest calculated mode is 106i cm⁻¹ at Z. It has 86% of its kinetic energy on O and 14% on Sr. O moves furthest. So the crystal would distort at 0 K, unless zero-point motion prevents it. Heat can make such a structure stable, which harmonic phonons can't show.", "The optical frequencies at Γ are without the shift of the longitudinal modes, which takes none above the highest.", "The sums over the modes don't count as values, since they need every mode to be real. With every imaginary mode, which is 0.8% of all, taken as a real one of the same size, the sums over the zone give a mean frequency of 305 cm⁻¹, a zero-point energy of 56.7 meV per atom, and at 298 K an entropy of 24.0 and a heat capacity of 20.3 J/(K·mol of atoms). The lowest gap in the spectrum runs from 440 to 517 cm⁻¹.", "The remaining notes are on the crystal's structure and ground state.", "The crystal lies 13 meV per atom above another structure of this formula, a measured one (COD 9014162) in space group Pnma."]}, "run_times": {"this_property": ["Our DFT code, r²SCAN single point (10 atoms, 256 k-points): 12 s on 4 vCPUs (AMD EPYC).", "Our DFT code, r²SCAN single point, 53 runs: from 7 s (10 atoms, 256 k-points) to 42 s (40 atoms, 64 k-points) on 16 vCPUs, summing to 21 min.", "Our DFT code, r²SCAN DFPT permittivity and Born charges with their ground state (10 atoms, 175 k-points, further k-points of its own for the field's response): 12 s on 16 vCPUs (AMD EPYC).", "phonopy, phonon spectrum and thermal properties from given force constants (10 atoms): 2 s on 4 vCPUs (AMD EPYC).", "phonopy, phonon density of states from given force constants (10 atoms): 2 s on 4 vCPUs (AMD EPYC).", "phonopy, phonon dispersion from given force constants (10 atoms): 2 s on 4 vCPUs (AMD EPYC).", "Together these used 5.6 vCPU-hours."]}}